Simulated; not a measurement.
{"formula": "Ba2AgAu6Si", "space_group": "R-3m", "property": "Mössbauer parameters", "of": {"nucleus": "197Au"}, "method": {"name": "r²SCAN", "program": "dft", "known_error": "Those of linear gold(I) were 11 to 38% too small, and those of square-planar gold(III) up to 1.9 mm/s off, most of all where the measured one is near zero."}, "notes": ["Spin–orbit coupling is left out, which can move the gradients at and beside Au. In our tests it moved some heavy elements' by next to nothing, and Bi's in Bi₂Se₃ by over half.", "The line was fitted to shifts from −1.47 to +2.45 mm/s, so one outside that range may be further off."], "values": {"sites": {"Au": {"isomer_shift_mm_per_s": null, "quadrupole_splitting_mm_per_s": -2.59, "Vzz_1e21_V_per_m2": -24.4, "asymmetry": 0.07, "Vzz_axis": "towards a neighbouring Si"}}}, "structure": {"cell": {"a": 6.691, "c": 19.029}, "sites": [["Ba", "6c", 0, 0, 0.2813], ["Ag", "3a", 0, 0, 0], ["Au", "18h", 0.143, 0.857, 0.113], ["Si", "3b", 0, 0, 0.5]], "relaxed_in": "r²SCAN", "starting_structure": "a calculated one from the Alexandria database"}, "ground_state": {"method": "r²SCAN", "program": "dft", "energy_above_hull_meV_per_atom": 57, "magnetic_order": "none"}, "notes_on_the_results": {"notes": ["The parameters are for atoms at rest. Velocities are for the γ ray of 77.3 keV. The splitting has the sign of eQVzz, for the ground level's tabulated quadrupole moment Q of +547 mb (Stone, IAEA, INDC(NDS)-0833, 2021).", "At Au the isomer shift comes out as +4.18 mm/s.", "By Löwdin's projections in the DFT code, Au's d orbitals hold 9.70 electrons, and dxy + dx²−y² − (dxz + dyz)/2 − dz² is +0.10, with z along the axis of Vzz. These counts move charge from anions to cations, so they compare only between sites with like neighbours, and to about 0.03 electron. A positive imbalance makes Vzz more positive, but uneven p orbitals, which aren't counted, often outweigh it.", "The isomer shift is against a source in Pt, from the density at the nucleus by a straight line that is fitted to the measured shifts of 12 sites. It misses those by nearly a fifth of their range, so the shift isn't given as a value.", "The remaining notes are on the crystal's structure and ground state.", "The crystal's relaxation began in space group C2/m with 10 atoms in the primitive cell, and ended within 0.03 Å of the higher symmetry of space group R-3m."]}, "run_times": {"this_property": ["r²SCAN single point with electric field gradients (10 atoms, 1,584 k-points): 2.0 min on 16 vCPUs (Intel Xeon).", "r²SCAN single point with electric field gradients on a coarser k-mesh as a check (10 atoms, 800 k-points): 2.6 min on 4 vCPUs (Intel Xeon).", "r²SCAN single point (10 atoms, 384 k-points): 24 s on 16 vCPUs (AMD EPYC).", "Together these used 49 vCPU-minutes."]}}